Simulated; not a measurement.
{"material": "amorphous SiO₂/largely crystalline HfO₂ with an oxide layer of 50% Ce and 50% Gd, at 10.9×10¹⁴ cations/cm²", "family": "thinner and thicker dipole layers between amorphous silica and largely crystalline hafnia", "design": {"dopant": "Ce", "codopant": "Gd", "share": 50, "cations": 12}, "added_cations_1e14_per_cm2": {"Ce": 5.44, "Gd": 5.44}, "method": "Learned potentials made this structure. NEP89 quenched the two films, and PET-MAD relaxed them, and then, with every mass set to 25 u, melted the middle of the stack at 5000 K, held it at 3200 K for 4.5 ps, cooled it to 1400 K in 9 ps and then to 100 K, and relaxed it. r²SCAN in VASP at 420 eV (PAW, Γ point, dipole correction) then relaxed it for up to 12 steps, towards 0.12 eV/Å. Atoms tagged 0 stayed where the potentials put them, and those tagged 2 moved as one body. A threshold shift is the vacuum step of a blank, which is the same stack with a layer of HfO₂, less this stack's. The learned potential is poor for open 4f shells, so it melted Y in place of Gd, and only the DFT relaxation tells the two apart. There Gd is trivalent, with its 4f electrons held in the core, so their levels are left out of the gap. Our DFT code has no PAW file of Eu, Gd or Yb with 4f in the core, so VASP calculated these cells. The undoped ones are our DFT code's. The blank's layer has as many cations as this one. What HSE06 adds to the blank is taken from a blank with eight. No cell was tested for whether bonds still join the silica to the hafnia.", "check_against_measurements": "At this dose the method failed its check. With La, Al and Y, mean shifts from the blank were 0.37 V off, where predicting no shift gives 0.29, though the three came out in the measured order. From the stack with no layer, which wasn't the check's zero, they were 0.20 V off. The measured values were interpolated or scaled from other doses, and the other elements and quantities are unchecked at this one. No measured shift was compared for Ce. Measured with Gd alone, in other stacks: about −0.35 V from a cap of unknown dose, though +0.11 V without the gate's silicon overlayer (Caraveo-Frescas et al., Applied Physics Letters, 2012).", "limits": "There is no silicon channel, gate metal or fixed charge, and the layer was put at the interface by hand. The potentials have no explicit long-range electrostatics. PET-MAD's energies favour large dipoles more than r²SCAN's do, so it probably exaggerates differences between layers. The slab's free faces can set its gap. The melt's height is fixed by an assumed volume for each oxide, which the added thickness mostly repeats.", "note": "This is one small glass. Its step scatters from glass to glass by 0.6 to 1.2 V, depending on the layer, so only the mean of many is a prediction. A state's shares are of its weight inside VASP's PAW spheres, and another division would give other shares.", "zero_of_the_shifts": "The blank only adds HfO₂ to HfO₂, which should shift nothing, yet its vacuum step lies 0.41 ± 0.05 V from that of the stack with no layer, for an unknown cause. So the zero of these shifts is unsure by about that much, and those from the blank were mostly more negative than the measured ones.", "threshold_shift_of_all_cells_V": {"mean": -0.702, "standard_error": 0.07, "cells": 125, "mean_from_the_stack_with_no_layer": -0.285}, "r2SCAN": {"vacuum_step_hafnia_less_silica_eV": -1.192, "slab_gap_eV": 1.509, "highest_filled_state_shares": {"O": 0.89, "Si": 0.0, "Hf": 0.06, "Gd": 0.01, "Ce": 0.05}, "lowest_empty_state_shares": {"O": 0.02, "Si": 0.0, "Hf": 0.0, "Gd": 0.0, "Ce": 0.98}, "threshold_shift_V": -1.599, "largest_force_left_eV_per_angstrom": 0.112, "dopants": {"Ce": {"effective_coordination_number": 5.46, "oxygen_bond_angstrom": 2.265, "share_of_its_oxygens_on_Si": 0.23, "share_of_its_oxygens_on_Hf": 0.58}, "Gd": {"effective_coordination_number": 5.26, "oxygen_bond_angstrom": 2.294, "share_of_its_oxygens_on_Si": 0.54, "share_of_its_oxygens_on_Hf": 0.38}}, "Si_O_Si_bridges": 40, "oxygens_on_one_Si": 16, "O_O_bonds": 0}, "structure_from_the_learned_potentials": {"cell_angstrom": [10.5, 10.5, 31.0], "elements": "O O O O O O Si O O O O Si O Si O O O O O O Si Si O O O Si O O Si Si O O Si O O O Si Si O O O Si O Si O Si O O O O O Si Si Si O O Si Si O Si O Si O Si O O O Si O O O Si O Hf Hf O O Hf O Hf Hf O O Hf O O Hf O O O O O Hf Hf Hf O O O O O O Hf O Hf O O O Hf O Hf O Hf Hf Hf O O Hf O O O O O O Hf O O O O O O O O Hf O O O Hf Hf O O Hf Hf O O O O O O O Gd O O O O O O Ce Ce O O Gd Gd Ce O O O Gd Ce O O O Ce Gd Ce O Gd O", "tags": "011100101001001010101011100101000010110010110100011001110010010011011101122211221122222221111111222122221222111221111121211112221121122121222111111111111111111111111111111111111", "positions_angstrom": [[5.513, 0.102, 5.682], [9.598, 0.786, 10.046], [9.978, 6.078, 12.35], [6.301, 7.16, 10.52], [1.048, 9.253, 6.446], [4.401, 6.578, 8.571], [4.355, 3.595, 9.84], [0.268, 1.223, 5.641], [5.954, 0.949, 12.888], [9.171, 1.807, 7.627], [7.974, 6.078, 5.513], [9.056, 0.987, 11.593], [6.774, 4.021, 6.491], [9.333, 6.546, 8.255], [9.001, 7.526, 14.04], [2.059, 8.61, 8.76], [8.227, 7.084, 19.568], [5.366, 3.629, 8.573], [9.62, 6.39, 9.865], [2.837, 3.448, 9.133], [5.136, 7.66, 9.56], [8.251, 4.642, 6.292], [4.274, 4.756, 10.996], [3.769, 5.895, 13.515], [10.379, 1.272, 12.535], [6.03, 10.327, 8.696], [4.247, 4.987, 6.528], [6.249, 0.152, 10.267], [10.263, 1.562, 8.78], [2.31, 8.462, 10.329], [8.074, 7.434, 7.7], [4.642, 2.486, 6.274], [9.298, 1.867, 6.007], [9.106, 3.44, 5.57], [8.065, 2.223, 11.81], [2.879, 0.58, 6.181], [5.373, 0.962, 11.378], [10.118, 6.312, 14.024], [4.71, 0.629, 8.156], [7.489, 8.835, 5.586], [3.963, 0.194, 11.732], [4.408, 0.924, 6.566], [1.426, 7.254, 10.927], [2.384, 0.6, 11.749], [7.22, 0.104, 7.643], [5.106, 3.975, 16.66], [5.75, 8.758, 8.459], [9.016, 5.047, 7.681], [2.831, 7.26, 6.625], [2.034, 2.059, 11.14], [1.729, 9.819, 11.03], [1.318, 0.357, 6.562], [1.547, 7.996, 7.352], [1.579, 3.306, 10.161], [1.643, 5.853, 17.408], [1.166, 4.691, 10.892], [7.268, 7.373, 6.267], [4.265, 6.544, 6.949], [1.064, 2.572, 14.518], [5.257, 3.793, 6.96], [1.049, 0.831, 8.099], [4.589, 4.83, 12.644], [5.643, 7.14, 6.306], [7.098, 10.354, 6.031], [4.939, 2.344, 10.701], [3.909, 8.254, 10.509], [0.276, 7.023, 7.635], [0.639, 1.118, 13.939], [4.389, 3.337, 13.292], [0.262, 2.986, 9.321], [8.124, 0.929, 5.369], [0.328, 6.078, 10.968], [3.941, 10.23, 19.966], [0.423, 1.953, 25.2], [0.423, 7.208, 25.198], [5.676, 3.106, 25.622], [3.538, 7.758, 20.639], [5.494, 8.905, 20.282], [9.177, 8.358, 25.623], [9.174, 9.793, 24.094], [0.416, 1.112, 21.53], [4.213, 5.02, 19.695], [2.168, 8.356, 25.624], [7.423, 7.21, 25.203], [7.423, 0.704, 23.614], [3.922, 0.704, 23.612], [2.173, 4.542, 24.102], [5.674, 8.357, 25.631], [9.174, 5.916, 25.572], [5.985, 3.493, 17.936], [5.911, 7.226, 21.297], [2.134, 10.037, 21.895], [4.153, 9.73, 17.297], [2.151, 9.089, 20.079], [7.373, 0.853, 21.469], [7.409, 9.742, 20.114], [7.427, 3.43, 23.807], [3.923, 5.955, 23.616], [0.426, 5.947, 23.619], [10.403, 0.236, 15.076], [0.425, 3.421, 23.809], [3.923, 7.206, 25.203], [5.67, 0.666, 25.568], [2.172, 9.791, 24.093], [9.197, 7.332, 21.814], [0.423, 8.671, 23.8], [2.176, 5.914, 25.573], [5.675, 4.546, 24.097], [9.882, 8.772, 18.18], [3.778, 1.133, 21.498], [0.71, 7.585, 20.223], [5.673, 9.794, 24.099], [9.177, 4.544, 24.1], [7.579, 6.076, 21.453], [3.769, 2.466, 19.773], [6.734, 10.447, 15.464], [6.896, 1.526, 16.807], [5.583, 2.068, 21.671], [2.171, 3.103, 25.63], [9.198, 4.758, 21.888], [3.924, 3.429, 23.812], [5.329, 8.26, 18.344], [5.676, 4.733, 21.934], [4.063, 5.998, 21.429], [1.021, 6.679, 14.686], [9.172, 0.663, 25.567], [3.924, 8.678, 23.814], [0.423, 0.697, 23.615], [0.334, 10.213, 20.005], [5.628, 2.84, 15.588], [7.422, 5.956, 23.619], [2.101, 2.125, 21.837], [9.255, 8.766, 20.312], [9.174, 3.105, 25.627], [5.671, 5.915, 25.571], [9.105, 2.048, 21.553], [7.424, 1.96, 25.196], [0.332, 5.988, 21.478], [7.422, 8.678, 23.812], [2.172, 0.661, 25.565], [3.922, 1.956, 25.198], [5.596, 3.434, 20.12], [8.825, 1.622, 17.578], [9.17, 10.06, 21.973], [5.29, 5.55, 16.356], [5.592, 0.518, 17.836], [6.248, 5.062, 12.784], [7.228, 4.794, 19.886], [2.202, 5.235, 21.887], [0.256, 0.411, 17.831], [9.468, 4.966, 14.655], [0.459, 2.209, 19.675], [1.166, 2.474, 17.24], [6.533, 8.478, 13.483], [5.644, 10.058, 21.996], [3.869, 0.478, 15.676], [9.064, 3.32, 19.656], [8.322, 9.575, 14.3], [2.138, 0.57, 13.388], [3.483, 3.801, 16.665], [7.374, 6.886, 12.31], [3.073, 6.405, 15.528], [9.839, 3.279, 15.986], [4.04, 8.367, 15.744], [8.146, 6.972, 16.83], [0.333, 4.959, 19.719], [4.885, 9.718, 14.125], [6.735, 6.379, 17.975], [2.26, 9.66, 18.073], [8.556, 10.06, 12.233], [7.221, 2.109, 19.821], [10.277, 6.653, 17.904], [6.82, 2.936, 13.454], [2.18, 3.707, 18.785], [8.133, 2.345, 15.115], [3.265, 2.381, 14.949], [9.194, 4.532, 17.662]]}, "structure_after_r2SCAN": {"cell_angstrom": [10.5, 10.5, 31.0], "elements": "O O O O O O Si O O O O Si O Si O O O O O O Si Si O O O Si O O Si Si O O Si O O O Si Si O O O Si O Si O Si O O O O O Si Si Si O O Si Si O Si O Si O Si O O O Si O O O Si O Hf Hf O O Hf O Hf Hf O O Hf O O Hf O O O O O Hf Hf Hf O O O O O O Hf O Hf O O O Hf O Hf O Hf Hf Hf O O Hf O O O O O O Hf O O O O O O O O Hf O O O Hf Hf O O Hf Hf O O O O O O O Gd O O O O O O Ce Ce O O Gd Gd Ce O O O Gd Ce O O O Ce Gd Ce O Gd O", "tags": "011100101001001010101011100101000010110010110100011001110010010011011101122211221122222221111111222122221222111221111121211112221121122121222111111111111111111111111111111111111", "positions_angstrom": [[5.513, 0.102, 5.682], [9.63, 0.718, 10.0], [10.068, 6.201, 12.32], [6.324, 7.212, 10.493], [1.048, 9.253, 6.446], [4.401, 6.578, 8.571], [4.347, 3.683, 9.822], [0.268, 1.223, 5.641], [5.937, 1.078, 12.825], [9.171, 1.807, 7.627], [7.974, 6.078, 5.513], [8.93, 0.859, 11.468], [6.774, 4.021, 6.491], [9.333, 6.546, 8.255], [9.213, 7.903, 13.842], [2.059, 8.61, 8.76], [8.407, 7.402, 19.198], [5.366, 3.629, 8.573], [9.633, 6.406, 9.859], [2.837, 3.448, 9.133], [5.137, 7.668, 9.548], [8.251, 4.642, 6.292], [4.275, 4.913, 10.89], [3.841, 6.281, 13.286], [10.14, 0.926, 12.612], [6.03, 10.327, 8.696], [4.247, 4.987, 6.528], [6.228, 0.227, 10.241], [10.263, 1.562, 8.78], [2.337, 8.469, 10.316], [8.074, 7.434, 7.7], [4.642, 2.486, 6.274], [9.298, 1.867, 6.007], [9.106, 3.44, 5.57], [8.07, 2.192, 11.666], [2.879, 0.58, 6.181], [5.357, 1.056, 11.324], [10.233, 6.635, 13.926], [4.71, 0.629, 8.156], [7.489, 8.835, 5.586], [3.955, 0.267, 11.67], [4.408, 0.924, 6.566], [1.497, 7.23, 10.884], [2.367, 0.61, 11.708], [7.22, 0.104, 7.643], [5.301, 4.295, 16.322], [5.75, 8.758, 8.459], [9.016, 5.047, 7.681], [2.831, 7.26, 6.625], [1.93, 2.052, 11.127], [1.734, 9.804, 11.03], [1.318, 0.357, 6.562], [1.547, 7.996, 7.352], [1.559, 3.316, 10.136], [1.81, 6.075, 17.224], [1.154, 4.691, 10.876], [7.268, 7.373, 6.267], [4.265, 6.544, 6.949], [0.952, 2.743, 14.126], [5.257, 3.793, 6.96], [1.049, 0.831, 8.099], [4.598, 5.089, 12.527], [5.643, 7.14, 6.306], [7.098, 10.354, 6.031], [4.93, 2.477, 10.748], [3.936, 8.298, 10.495], [0.276, 7.023, 7.635], [0.61, 1.184, 13.854], [4.28, 3.656, 13.249], [0.238, 2.997, 9.305], [8.124, 0.929, 5.369], [0.366, 6.102, 10.925], [4.047, 10.552, 19.539], [0.534, 2.358, 24.788], [0.534, 7.613, 24.786], [5.787, 3.511, 25.21], [3.662, 8.123, 20.297], [5.617, 9.261, 19.952], [9.288, 8.763, 25.211], [9.285, 10.198, 23.682], [0.553, 1.505, 21.141], [4.302, 5.361, 19.337], [2.279, 8.76, 25.212], [7.534, 7.614, 24.791], [7.534, 1.109, 23.202], [4.033, 1.109, 23.199], [2.284, 4.947, 23.689], [5.784, 8.762, 25.219], [9.284, 6.32, 25.16], [6.14, 3.821, 17.628], [6.033, 7.573, 20.902], [2.285, 10.437, 21.522], [4.259, 10.062, 17.152], [2.246, 9.421, 19.765], [7.503, 1.221, 21.079], [7.528, 10.079, 19.765], [7.538, 3.835, 23.395], [4.034, 6.36, 23.204], [0.537, 6.352, 23.207], [10.503, 0.462, 15.162], [0.536, 3.826, 23.397], [4.034, 7.611, 24.791], [5.781, 1.071, 25.156], [2.283, 10.196, 23.681], [9.302, 7.718, 21.441], [0.534, 9.076, 23.388], [2.287, 6.318, 25.161], [5.786, 4.951, 23.685], [9.965, 9.147, 17.871], [3.911, 1.488, 21.09], [0.828, 7.94, 19.865], [5.784, 10.199, 23.687], [9.288, 4.949, 23.688], [7.701, 6.453, 21.073], [3.927, 2.804, 19.376], [6.866, 10.761, 15.351], [7.0, 1.877, 16.668], [5.697, 2.439, 21.298], [2.282, 3.508, 25.217], [9.297, 5.142, 21.496], [4.035, 3.834, 23.4], [5.526, 8.564, 18.048], [5.781, 5.106, 21.548], [4.176, 6.367, 21.056], [1.126, 6.985, 14.618], [9.283, 1.068, 25.155], [4.035, 9.082, 23.402], [0.534, 1.102, 23.203], [0.463, 10.562, 19.694], [5.702, 3.023, 15.373], [7.533, 6.361, 23.207], [2.243, 2.51, 21.395], [9.371, 9.137, 19.947], [9.284, 3.51, 25.214], [5.782, 6.32, 25.159], [9.24, 2.42, 21.149], [7.534, 2.365, 24.784], [0.438, 6.366, 21.105], [7.533, 9.082, 23.4], [2.283, 1.066, 25.153], [4.033, 2.361, 24.785], [5.718, 3.8, 19.778], [8.971, 2.071, 17.335], [9.277, 10.455, 21.583], [5.641, 5.826, 15.942], [5.733, 0.831, 17.655], [6.265, 5.248, 12.659], [7.315, 5.175, 19.514], [2.312, 5.618, 21.487], [0.415, 0.757, 17.504], [9.528, 5.362, 14.629], [0.622, 2.58, 19.244], [1.471, 2.816, 16.768], [6.582, 8.608, 13.589], [5.741, 10.456, 21.594], [3.929, 0.744, 15.548], [9.186, 3.728, 19.319], [8.341, 9.844, 14.176], [2.092, 0.601, 13.335], [3.672, 4.304, 16.382], [7.463, 7.119, 12.266], [3.232, 6.63, 15.382], [9.928, 3.568, 15.726], [4.117, 8.621, 15.678], [8.378, 7.4, 16.479], [0.454, 5.297, 19.401], [4.847, 9.877, 13.985], [6.913, 6.758, 17.611], [2.329, 9.917, 17.783], [8.282, 9.944, 11.952], [7.328, 2.466, 19.452], [10.399, 7.016, 17.527], [6.806, 3.102, 13.252], [2.304, 4.106, 18.516], [8.216, 2.646, 14.898], [3.136, 2.654, 14.928], [9.321, 4.946, 17.382]]}, "run_times": ["melt and quench of 2 cells with the learned potential PET-MAD, 64 runs (177 atoms): 2,506 to 5,642 s each on 4 vCPUs (AMD EPYC, Intel Xeon).", "r²SCAN relaxation in VASP, 128 runs (177 atoms): 2,319 to 20,330 s each on 16 vCPUs (AMD EPYC, Intel Xeon).", "HSE06 single point in VASP, 4 runs (177 atoms): 1,984 to 5,320 s each on 16 vCPUs (AMD EPYC)."]}